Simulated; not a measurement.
{"formula": "SbSI", "space_group": "Pnma", "property": "relaxed structure and ground state", "method": {"name": "PBE0", "program": "dft", "in_general": "The crystal is relaxed with density functional theory in a plane-wave PAW code, using PBE0, a hybrid functional with a quarter of exact exchange, with spin. DFT starts from a learned potential's guess (PET-MAD or PET-OMat) where that lies near the starting structure, and from the starting structure too where the guess goes far. A few collinear magnetic orders are tried wherever a moment survives, and the relaxation keeps the starting symmetry unless such an order lowers it. All this is at 0 K, for perfectly ordered crystals, without zero-point energy, spin–orbit coupling, a Hubbard U or long-range dispersion forces. Here r²SCAN relaxes each crystal first and searches its magnetic orders. PBE0 then relaxes it again on a coarser k-mesh, and its energy is corrected to the usual mesh by the change that r²SCAN shows between the two. In HSE06, where we tested it, that leaves an error of about 2 meV per atom in an insulator, and up to 20 in a metal. Where both functionals give a crystal no moments and a gap of over 0.15 eV, and r²SCAN shows that the coarser mesh displaces its structure, that is corrected in the same way.", "caveats": ["Spin–orbit coupling, which is left out, may narrow this gap. In our tests on 207 iodides, pooled over methods from PBE and r²SCAN to hybrids and G₀W₀, it took 0.2 eV off the gap in the median, and up to 0.5."]}, "values": {"volume_Å3_per_atom": 32.73, "density_g_per_cm3": 4.75, "formation_energy_eV_per_atom": -0.338, "band_gap_eV": 2.99, "least_direct_gap_eV": 3.16, "magnetic_order": "none"}, "structure": {"cell": {"a": 8.97, "b": 4.088, "c": 10.711}, "sites": [["Sb", "4c", 0.1003, 0.25, 0.1245], ["S", "4c", 0.349, 0.25, 0.4656], ["I", "4c", 0.0261, 0.25, 0.6867]], "relaxed_in": "PBE0", "starting_structure": "a measured one from the Crystallography Open Database", "before_relaxation": {"space_group": "Pnma", "cell": {"a": 8.52, "b": 4.1, "c": 10.13}, "sites": [["Sb", "4c", 0.1189, 0.25, 0.1243], ["S", "4c", 0.3404, 0.25, 0.4502], ["I", "4c", 0.008, 0.25, 0.6724]]}}, "measured": ["Measured at an unlisted temperature: a = 8.520 Å, b = 4.100 Å and c = 10.130 Å (Kikuchi et al., Journal of the Physical Society of Japan 23, 337, 1967; COD 1537520). The relaxed volume is 11.0% larger. In the measured cell, the relaxed fractional coordinates put every atom within 0.22 Å of its measured place."], "notes_on_the_results": {"notes": ["Relaxed SbSI: space group Pnma, 12 atoms in the primitive cell, 32.73 Å³ per atom, 4.75 g/cm³", "Neighbours: Sb has 3 S (1 at 2.45 and 2 at 2.70 Å) and 2 I at 3.09 Å. S has 3 Sb (1 at 2.45 and 2 at 2.70 Å). I has 2 Sb at 3.09 Å (83° apart). The shortest Sb–Sb distance is 3.81 Å.", "The strongest bonds, judged by their lengths, form chains, and the shortest contact between those is S–I at 3.74 Å.", "Formation energy: −0.338 eV per atom, from rhombohedral Sb (space group R-3m), orthorhombic S₈ (space group Fddd) and solid I₂ (space group Cmce).", "Magnetism: no moments.", "r²SCAN had relaxed the crystal to 31.87 Å³ per atom.", "Band gap (PBE0): 2.99 eV, indirect, from a point near k = (0.46, 0.14, 0) to the zone-boundary point k = (0.5, 0, 0.5). The least direct gap is 3.16 eV, at a point near k = (0.22, 0, 0.33). Spin–orbit coupling, which is left out, may narrow this gap. In our tests on 207 iodides, pooled over methods from PBE and r²SCAN to hybrids and G₀W₀, it took 0.2 eV off the gap in the median, and up to 0.5. On this structure r²SCAN's gap is 1.97 eV, and its least direct gap is 2.09 eV. Here k is in the reciprocal axes of the conventional cell."]}, "run_times": {"this_calculation": ["r²SCAN single point, 3 runs (12 atoms): from 13 s (20 k-points) to 40 s (36 k-points, spin-polarised) on 4 vCPUs, summing to 76 s.", "r²SCAN relaxation (12 atoms, 36 k-points, 8 steps): 3.0 min on 4 vCPUs (Intel Xeon).", "r²SCAN relaxation (12 atoms, 108 k-points, 2 steps): 15 s on 16 vCPUs (Intel Xeon).", "PBE0 relaxation (12 atoms, 20 k-points, 9 steps): 10 min on 16 vCPUs (Intel Xeon).", "r²SCAN single point with band energies, 2 runs (12 atoms, 36 k-points): 8 s (bands at 54 k-points) and 15 s (bands at 46 k-points) on 16 vCPUs.", "r²SCAN single point with band energies, 2 runs (12 atoms, 36 k-points, bands at 11 k-points): 18 to 23 s each on 4 vCPUs (AMD EPYC).", "PBE0 single point with band energies (12 atoms, 32 k-points, bands at 4 k-points): 3.0 min on 16 vCPUs (AMD EPYC).", "Together these used 4.0 vCPU-hours."]}}